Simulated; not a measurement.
{"formula": "Ag2Al2Te3Se", "space_group": "C2", "property": "point defect", "of": {"defect": "Se on Al's site"}, "method": {"name": "r²SCAN+rVV10 supercell at one k-point, searched from several starting structures in PBEsol, corrected for its size, and set against HSE06's band edges", "program": "VASP 6.6.1, with our DFT code for the band edges and the permittivity, and pydefect 0.10.1 for the correction", "known_error": "This sort of defect wasn't checked systematically, but donors' levels deeper than 0.1 eV were 0.4 eV from measured ones on average, and anion vacancies' 0.6 eV, and localised holes were up to 0.8 eV too deep; formation energies were 0.5 eV off for Schottky and Frenkel pairs, nearly all in halides, and a like calculation of neutral oxygen vacancies was 0.8 eV off."}, "notes": ["Charges from +3 to −3 were calculated, in a supercell of 48 atoms whose images lie 11.6 Å apart. There, at one mean-value k-point, away from Γ, VASP relaxed 29 defect structures with PBEsol, and then, with r²SCAN+rVV10, the best at each charge that the defect held. A relaxation stops, often at its first step in the second functional, once it is predicted to gain under 4 meV more in the first or 8 meV in the second, and that gain is counted. One that runs out of steps may have up to 50 meV left. The size correction (after Kumagai and Oba) uses a static permittivity of 9.1 to 9.4 by axis.", "The remaining notes are on the crystal's structure and ground state.", "r²SCAN+rVV10 puts Cu's and Ag's filled d levels too high, so such a compound's gap is typically 0.6 to 1.1 eV too narrow, and can close.", "With spin–orbit coupling a gap in r²SCAN+rVV10 is usually too narrow, so it needn't be nearer the real one than the gap without."], "caution": "Some of these results are doubtful; see the notes after them.", "structure": {"cell": {"a": 13.175, "b": 6.289, "c": 6.218, "beta": 117.11}, "sites": [["Ag", "4c", 0.1188, 0, 0.8582], ["Al", "4c", 0.1205, 0.4774, 0.3822], ["Te", "2a", 0, 0.7102, 0], ["Te", "4c", 0.25, 0.7346, 0.7307], ["Se", "2b", 0, 0.27, 0.5]], "relaxed_in": "r²SCAN+rVV10", "starting_structure": "a calculated one from the Open Quantum Materials Database"}, "values": {"host_band_gap_eV": 2.07, "stable_charges": [1, 0, -1, -2, -3], "transition_levels": [{"charges": "+1/0", "above_valence_band_eV": null, "below_conduction_band_eV": null}, {"charges": "0/-1", "above_valence_band_eV": 0.85, "below_conduction_band_eV": 1.22, "kind": "hole localised at the defect"}, {"charges": "-1/-2", "above_valence_band_eV": 1.66, "below_conduction_band_eV": 0.41}, {"charges": "-2/-3", "above_valence_band_eV": 1.69, "below_conduction_band_eV": 0.38}], "formation_energy_with_fermi_level_at_valence_band_top_eV": {"+1": 1.99, "0": 2.41, "-1": 3.27, "-2": 4.92, "-3": 6.61}, "formation_energy_with_fermi_level_in_mid_gap_eV": 2.23, "growth_for_these_energies": {"favours_the_defect": "most", "chemical_potentials_from_elements_at_0_K_eV": {"Se": -0.68, "Al": -1.47}, "in_equilibrium_with": ["the phases into which the crystal would decompose, in its place", "elemental Te", "solid AgAlTe₂ from the Materials Project", "solid Ag₂Te from our own calculations", "solid Al₂Se₃ (structure by analogy)"]}, "opposite_growth": {"chemical_potentials_from_elements_at_0_K_eV": {"Se": -0.93, "Al": -1.1}, "in_equilibrium_with": ["the phases into which the crystal would decompose, in its place", "elemental Ag", "solid AgAlTe₂ from the Materials Project", "solid Ag₂Te from our own calculations", "solid Al₂Se₃ (structure by analogy)"], "adds_to_formation_energy_eV": 0.61}, "unpaired_electrons": {"+1": 0, "0": 1, "-1": 0, "-2": 1, "-3": 0}, "capture_of_a_carrier": {"charge_before": 0, "captures": "electron", "zero_phonon_line_eV": 1.22, "relaxation_energy_eV": 0.35, "mean_phonon_energy_meV": 20, "huang_rhys_factor": 17.4, "classical_barrier_to_nonradiative_capture_eV": 0.53, "emission_peak_if_radiative_eV": 0.86, "emission_width_at_300_K_eV": 0.33}}, "ground_state": {"method": "r²SCAN+rVV10", "program": "our DFT code", "energy_above_hull_meV_per_atom": 15, "magnetic_order": "none"}, "notes_on_the_results": {"notes": ["Aligned by the mean electrostatic potential, HSE06's valence-band top lies 0.33 eV below r²SCAN+rVV10's, and its conduction-band bottom 0.13 eV above r²SCAN+rVV10's, whose gap is 1.61 eV with the supercell's settings. These values leave out spin–orbit coupling, which narrows the ground state's gap by 0.13 eV. Unless it is said below, a deep level stays put while those edges move, so its depth changes by that edge's shift.", "The level (+1/0) isn't settled, since if the localised hole comes out too deep, it comes out too near the valence band. The crossing (+1/−1) doesn't depend on that, and lies 0.64 eV above the valence-band top. At the level (0/−1) the hole is localised on and around one Te (one with 2 Ag and 1 Al neighbours). Its energy is taken from the orbital that it empties, in the distorted cell with that orbital filled, since r²SCAN would spread it out, and moves with the valence-band top from r²SCAN to HSE06.", "At a charge of +1, it has 1 Se at 2.69 Å and 3 Te at 2.78 Å, where Al had 1 Se at 2.41 Å and 3 Te at 2.62 Å. At a charge of −1, it has 2 Te at 2.66 to 2.70 Å and 1 Se at 2.73 Å, where Al had 1 Se at 2.41 Å and 3 Te at 2.62 Å (of which 1 Te is now 3.53 Å away), and lies 1.0 Å off the site. At a charge of −2, with one unpaired electron and 63% of the atoms' spin on two Te and one Se, it has 1 Al at 2.39 Å and 1 Te at 2.55 Å, where Al had 1 Se at 2.41 Å and 3 Te at 2.62 Å (of which 2 Te are now 3.09 to 3.75 Å away and 1 Se is now 3.39 Å away), and lies 1.9 Å off the site, and one Te atom has moved 1.2 Å away from the defect's site. At a charge of −3, it has 1 Al at 2.35 Å and 1 Te at 2.58 Å, where Al had 1 Se at 2.41 Å and 3 Te at 2.62 Å (of which 2 Te are now 3.08 to 3.81 Å away and 1 Se is now 3.59 Å away), and lies 2.0 Å off the site, and one Te atom has moved 1.3 Å away from the defect's site. At a charge of 0 the defect has the localised hole. 40% of its orbital is on one Te, with 28% on one Se nearby. The Te's bond to Al, of 2.52 Å, lengthens by 0.07 Å, and its 2 bonds to Ag, of 2.71 Å, lengthen by 0.04 Å. The Te moves 0.22 Å relative to those neighbours.", "These energies put the crystal 16 meV per atom above its competing phases of other formulas, which is within the functional's error, so it is taken as level with them, which narrows the chemical potentials' range or fixes them.", "At a charge of 0 the defect can capture an electron from the conduction-band bottom, which frees 1.22 eV. The atoms then move, by 6.5 amu^½ Å in mass-weighted distance, and give 0.35 eV to phonons, so the emission peaks at 0.86 eV. Of that relaxation, 0.05 eV is the correction for the cell's size, mostly for the ions' polarisation beyond it. The motion and its forces are only those within the cell. By the forces that set off that motion, the phonons' mean energy is 20 meV, and so the Huang–Rhys factor is 17. That makes the band 0.20 eV wide at half its height in the cold, and 0.33 eV at 300 K. The two states' parabolas cross 0.53 eV up, which is the classical barrier to capture without light. Any error in HSE06's gap passes into these energies. Stiff modes rule the phonons' mean energy, so the Huang–Rhys factor is a lower bound. In our tests in GaN, this method's emission peaks were 0.15 to 0.9 eV too low.", "These numbers aren't settled, and are only for information. Counted from the valence-band top, the runs put the level (+1/0) at 0.42 eV.", "The size correction reaches 1.7 eV, so the energy at a charge of −3 is less sure. The charges 0 and −2 are stable by 0.22 eV at most, which is within this method's error, so they may not all be stable. At a charge of −3 it has moved so far that it is really an interstitial beside a vacancy. Only the nearest neighbours are listed, so longer bonds may be left out."]}, "run_times": {"this_property": ["Our DFT code, r²SCAN single point, 2 runs (8 atoms): 12 s (48 k-points) and 15 s (180 k-points) on 4 vCPUs (AMD EPYC).", "Our DFT code, r²SCAN single point with band energies, 3 runs (8 atoms): from 7 s (48 k-points, bands at 5 k-points) to 23 s (75 k-points, bands at 4 k-points) on 4 vCPUs, summing to 46 s.", "Our DFT code, HSE06 single point with band energies (8 atoms, 50 k-points, bands at 3 k-points): 1.7 min on 16 vCPUs (AMD EPYC).", "Our DFT code, r²SCAN DFPT Γ-point phonons, permittivity and Born charges with their ground state (8 atoms, 72 k-points, 6×6×6 k-mesh for the density and further k-points of its own for the field's response): 6 s on one H100 GPU.", "pydefect, finite-size charge corrections, 36 runs: 2 to 4 s each on 4 vCPUs (AMD EPYC), summing to 85 s.", "Its runs, timed or not, include those on the perfect crystal, and any on an element, but not those behind its hull of competing phases."]}}